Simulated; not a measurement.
{"formula": "C14H8S4", "space_group": "P2/c", "property": "orbital make-up of the electronic states", "method": {"name": "r²SCAN+rVV10, with Löwdin's projections of the states", "program": "our DFT code", "known_error": "In our tests on 61 crystals, our DFT code and VASP agreed within 0.05 eV on a centre and 1 point on a share nine times in ten, but another choice of orbitals often changes a share by 10 to 60% of itself, and typically moves a centre by 0.1 eV, or by 0.3 for an early metal's d and 0.7 for a metal's p."}, "notes": ["Our DFT code projects the states on free atoms' orbitals, made orthogonal by Löwdin's method, and our own script averages over energy, so counts and shares are approximate.", "A shell's centre is the mean energy of the middle 80% of its filled states, over all its element's atoms, and its marks are the means around their 10% and 90% points. Its count includes its share of the bonds, so a formally empty shell has one too.", "Energies are from the valence-band top, and states are counted down to −12 eV, or −17 for C 2p and S 3p. A shell may have gaps between its marks, so its centre is a mean and needn't be a level. Weight in a distant band can pull a mark far out, and the centre too.", "The shares of the highest filled and the lowest empty state are means over any states that are degenerate with them. Those within 0.3 eV can differ, since a flatter band nearby can outweigh that state.", "The rest of the states lies in shells that aren't named, such as most elements' outer s, or in no orbital, as between the atoms.", "The remaining notes are on the crystal's structure and ground state.", "In a crystal of molecules, the gap in r²SCAN+rVV10 was typically 35 to 45% narrower than by G₀W₀ in our tests."], "values": {"filled_shells": {"C 2p": {"electrons_per_atom": 3.1, "centre_eV": null, "lower_mark_eV": null, "upper_mark_eV": -2.0}, "H 1s": {"electrons_per_atom": 0.7, "centre_eV": -6.69, "lower_mark_eV": -10.6, "upper_mark_eV": -4.1}, "S 3p": {"electrons_per_atom": 4.0, "centre_eV": -4.15, "lower_mark_eV": -8.9, "upper_mark_eV": -1.0}}, "shares_within_0.3_eV_of_the_valence_band_top_percent": {"S 3p": 62, "C 2p": 35, "the rest": 3}, "shares_within_0.3_eV_of_the_conduction_band_bottom_percent": {"C 2p": 75, "S 3p": 10, "the rest": 14}, "shares_of_the_highest_filled_state_percent": {"S 3p": 63, "C 2p": 34, "the rest": 3}, "shares_of_the_lowest_empty_state_percent": {"C 2p": 78, "S 3p": 7, "H 1s": 1, "the rest": 14}}, "structure": {"cell": {"a": 7.219, "b": 8.468, "c": 10.987, "beta": 111.31}, "sites": [["C", "4g", 0.0223, 0.0618, 0.0413], ["C", "4g", 0.206, 0.2538, 0.6543], ["C", "4g", 0.2225, 0.4067, 0.7034], ["C", "4g", 0.2528, 0.1251, 0.7398], ["C", "4g", 0.2921, 0.431, 0.8377], ["C", "4g", 0.3154, 0.1499, 0.8738], ["C", "4g", 0.3377, 0.3031, 0.9226], ["H", "4g", 0.1801, 0.506, 0.6366], ["H", "4g", 0.306, 0.4495, 0.3749], ["H", "4g", 0.3467, 0.0495, 0.9393], ["H", "4g", 0.3888, 0.3211, 1.0273], ["S", "4g", 0.1329, 0.2272, 0.4837], ["S", "4g", 0.2404, 0.0706, 0.1808]], "relaxed_in": "r²SCAN+rVV10", "starting_structure": "a measured one from the Crystallography Open Database"}, "ground_state": {"method": "r²SCAN+rVV10", "program": "our DFT code", "energy_above_hull_meV_per_atom": 211, "magnetic_order": "none"}, "notes_on_the_results": {"notes": ["Part of C 2p lies far down, among the s bands, which pull its lower mark down to −12.9 eV, and can pull its centre too, which comes out at −6.34 eV, so neither is given as a value."]}, "run_times": {"this_property": ["Our DFT code, r²SCAN+rVV10 single point with density of states (52 atoms, 36 k-points, 336-point k-mesh for the density of states): 2.1 min on 16 vCPUs (Intel Xeon)."]}}